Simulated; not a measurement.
{"formula": "Li4Ca2MgSi2N6", "space_group": "C2/m", "property": "elastic stiffness", "method": {"name": "r²SCAN, from the stresses under strains of about 1% with the atoms relaxed, at 0 K", "program": "dft", "known_error": "In our tests of r²SCAN on semiconductors and insulators without moments, the bulk modulus was typically 6% from the measured one (167 crystals), and the shear modulus 4%, mostly too high (57)."}, "notes": ["The constants are the independent ones, in Voigt's notation, with x along a and y in the plane of a and b.", "The first three moduli are a polycrystal's, as Hill's means of Reuss's and Voigt's bounds, and they give the sound speeds and the Debye temperature. The hydrostatic bulk modulus is a single crystal's, in the limit of zero pressure. The minimum conductivity is Cahill's estimate of what vibrations alone would carry in the same solid fully disordered, at high temperature, and isn't the crystal's.", "An elastically stable crystal can still have unstable vibrations.", "The remaining notes are on the crystal's structure and ground state.", "The gap in r²SCAN is typically 20 to 30% too narrow, by our tests."], "structure": {"cell": {"a": 5.876, "b": 9.774, "c": 5.597, "beta": 94.88}, "sites": [["Li", "8j", 0.1611, 0.1711, 0.6244], ["Ca", "4g", 0, 0.3221, 0], ["Mg", "2a", 0, 0, 0], ["Si", "4i", 0.3213, 0, 0.3674], ["N", "4i", 0.378, 0, 0.6873], ["N", "8j", 0.1776, 0.1442, 0.2521]], "relaxed_in": "r²SCAN", "starting_structure": "a calculated one from the Materials Project"}, "values": {"bulk_modulus_GPa": 109, "shear_modulus_GPa": 90.2, "young_modulus_GPa": 212, "poisson_ratio": 0.18, "elastically_stable": true, "elastic_constants_GPa": {"C11": 188, "C12": 41.5, "C13": 64.1, "C22": 254, "C23": 67.7, "C33": 237, "C44": 104, "C55": 112, "C66": 88.3, "C15": 51.4, "C25": -16.0, "C35": 38.3, "C46": -8.5}, "density_g_per_cm3": 2.82, "hydrostatic_bulk_modulus_GPa": 104, "bulk_modulus_bounds_GPa": [104, 114], "shear_modulus_bounds_GPa": [85.8, 94.5], "universal_anisotropy_index": 0.61, "bulk_over_shear_modulus": 1.21, "young_moduli_along_x_y_z_GPa": [150, 220, 196], "linear_compressibilities_along_x_y_z_per_TPa": [4.61, 2.28, 2.77], "longitudinal_sound_speed_km_per_s": 9.0, "transverse_sound_speed_km_per_s": 5.65, "mean_sound_speed_km_per_s": 6.22, "debye_temperature_K": 841, "minimum_lattice_thermal_conductivity_W_per_m_K": 2.3}, "ground_state": {"method": "r²SCAN", "program": "dft", "energy_above_hull_meV_per_atom": 0, "magnetic_order": "none"}, "run_times": {"this_property": ["r²SCAN relaxation in a fixed cell for the elastic constants, 8 runs (15 atoms, 120 k-points): from 10 s to 15 s (both of those: 5 steps) on 16 vCPUs (AMD EPYC), summing to 1.7 min."]}}